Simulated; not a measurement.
{"property": "migration barrier of a dopant or an impurity", "host": "ZnSe", "host_structure": "zinc-blende", "guest": "W", "defect": "interstitial W", "charge": 1, "unpaired_electrons": 1, "choice_of_charge": "A rough first look in r²SCAN tried the charges +4, +3, +2, +1 and 0. This one was taken as the lowest of those over part of the gap. It needn't be the stable one at a given Fermi level.", "definition": "The highest point of the lowest path that was found on which the guest can travel without end in at least one direction, counted from the defect's lowest form (a form is a relaxed local minimum), at a fixed charge and spin. As for diffusion in equilibrium, the path needn't pass through that form, though a guest that starts there has to get out of it first. The guest may take a host atom's site while that atom stays beside it (within 3.3 Å for the lowest form, unless the path has a lower one, and about 4.7 Å on the way, or 0.3 Å more in the larger cell). It leaves out the energy to form the defect, and any trapping at others.", "method": "Plane-wave PAW DFT in our DFT code, on the host's r²SCAN lattice, with the supercell fixed and all atoms free. Forms were relaxed from many starts and joined by climbing-image elastic bands, in r²SCAN at 420 eV, in 64 sites with 2×2×2 k-points. The search then went on from its low forms and hops in 128 sites with one mean-value k-point. In all it took 152 relaxations and 72 bands in r²SCAN. r²SCAN's barrier is from single points on the deciding structures, at 520 eV with 2×2×2 k-points. HSE06's adds to each of those the change from r²SCAN to HSE06 in the 64-site cell, where both relaxed the forms and the bands. HSE06 had no search of its own. The number of unpaired electrons was held, and a path on which it changes could be lower. A charged cell has a uniform background, and no correction, which would nearly cancel in a barrier. There is no zero-point, thermal, spin–orbit or added dispersion term.", "known_errors": "Against measured barriers of interstitials, r²SCAN missed 13 in covalent semiconductors, mostly silicon, by 0.11 eV on average (at worst 0.75 too low); 5 of H, Li and He in TiO₂, SnO₂ and In₂O₃ by 0.42 eV on average (at worst 1.15 too low); and 10 loosely measured ones, most in nitrides, by 0.43 eV on average (at worst 1.15 too low). HSE06 did about as well. None was of a halogen or in HfO₂, ZrO₂ or Al₂O₃, and a measured barrier can include trapping or be along a harder direction. The search can miss a lower form or path. A second one, with other random starts and twice the effort, moved 3 of 97 barriers by over 0.1 eV. VASP, on the same structures, came within 0.02 eV of 18 r²SCAN barriers of closed-shell defects in hosts with a gap, on average, and 0.11 at worst.", "doubts": ["Some of these results are doubtful; see the notes after them."], "migration_barrier_eV": {"r2SCAN": 1.14, "HSE06": null}, "r2SCAN_barrier_is_for_travel": "in all three dimensions", "why_null": {"HSE06": "The runs for its lowest form or its highest saddle gave no result."}, "directions": {"about": "These are r²SCAN's as relaxed, and those by extent count from form A. Directions and planes are in the conventional cell, and stand for their equivalents, which together may span more dimensions than one path does. All but the lowest had a lighter search, and so are upper bounds.", "r2SCAN_barriers_by_extent_of_travel_eV": {"in all three dimensions": 1.13}}, "path": {"about": "Structures and energies here are r²SCAN's as relaxed, before the final single points, and energies count from form A. A letter stands for all of a form's copies by symmetry, and a hop may be taken either way. Up to five of the lowest forms are listed, with those on the path. Other atoms than those named may lie well off their sites.", "forms": {"A": {"r2SCAN_energy_eV": 0.0, "is": "W between the sites. Nearest to the guest are 4 Zn at 2.62 to 2.79 Å and 6 Se at 2.75 to 2.89 Å."}, "B": {"r2SCAN_energy_eV": 0.41, "is": "W on a site of Zn, with a displaced Zn atom 2.5 Å from it. Nearest to the guest are 4 Se at 2.50 to 2.59 Å and 1 Zn at 2.51 Å."}, "C": {"r2SCAN_energy_eV": 0.69, "is": "W between the sites. Nearest to the guest are 1 Se at 2.31 Å, 2 Zn at 2.52 to 2.55 Å and 3 Se at 2.69 to 2.86 Å."}, "D": {"r2SCAN_energy_eV": 0.82, "is": "W 0.4 Å from a site of Zn, with a displaced Zn atom 2.5 Å from it. Nearest to the guest are 4 Se at 2.46 to 2.66 Å and 1 Zn at 2.53 Å."}}, "hops": [{"hop": 1, "between": ["A", "B"], "largest_moves": "Zn by 2.6 Å and W by 2.5 Å", "r2SCAN_energies_along_it_eV": [0.0, 0.12, 0.43, 0.68, 1.02, 1.09, 1.13, 0.88, 0.46, 0.4], "is_the_highest": true, "its_moments_or_occupations_change_on_the_way": true}], "a_sequence_of_hops_that_repeats": [1, 1], "at_the_highest_saddle": "Nearest to the guest are 3 Se at 2.45 to 2.52 Å and 1 Zn at 2.48 Å."}, "other_spins_with_energies_over_this_lowest_form": [{"unpaired_electrons": 3, "lowest_form_eV": {"r2SCAN": 0.16}, "top_of_its_path_eV": {"r2SCAN": 0.72}}], "r2SCAN_as_relaxed_by_sites_in_the_supercell_eV": {"64": 1.15, "128": 1.13, "64, for the larger cell's form and saddle": 1.16}, "structures": {"about": "The cells are the host's r²SCAN ones. The atoms are those within 4.5 Å of the guest, in Å from it, as r²SCAN relaxed them. The saddle needn't lie beside the lowest form.", "space_group": "F-43m (216)", "conventional_cell_ang": [[5.666, 0.0, 0.0], [0.0, 5.666, 0.0], [0.0, 0.0, 5.666]], "supercell_ang": [[0.0, 11.332, 11.332], [11.332, 0.0, 11.332], [11.332, 11.332, 0.0]], "lowest_form": ["W 0.00 0.00 0.00", "Zn -1.46 -1.55 1.54", "Zn 1.55 1.45 1.55", "Zn 1.55 -1.56 -1.44", "Se -0.05 0.04 -2.74", "Se -0.04 2.75 -0.04", "Se -2.75 0.04 -0.05", "Zn -1.61 1.61 -1.61", "Se -0.02 0.01 2.88", "Se 2.88 0.01 -0.01", "Se -0.01 -2.89 -0.01"], "highest_saddle": ["W 0.00 0.00 0.00", "Se 1.09 -1.83 -1.22", "Zn 0.13 -1.83 1.66", "Se -2.03 1.25 -0.80", "Se 0.82 1.38 1.95", "Zn 2.31 -0.05 -2.42", "Zn -0.61 2.66 -2.25", "Zn 2.23 2.74 0.49", "Se -2.29 -1.75 2.16", "Zn 2.36 -3.10 0.54", "Se 3.66 1.30 -0.90", "Zn -0.71 -3.09 -2.42", "Zn 2.20 -0.13 3.34", "Se 0.78 1.30 -3.75", "Zn -3.46 -0.20 -2.26", "Se 0.79 4.13 -0.90", "Zn -0.68 2.73 3.38", "Se 3.64 -1.56 1.94", "Zn -3.49 2.70 0.61"]}, "notes_on_the_results": {"doubts": ["The search reached its limit of time before it had tried every likely hop, so a lower path is likelier than usual.", "If the spin changes on the way, to 3 unpaired electrons, the barrier in r²SCAN could be as low as 0.72 eV. The crossing between the spins wasn't calculated."]}, "warnings_in_any_run_including_those_set_aside": {"cutoff_below_recommended": "The cutoff of 420 eV is below the recommended 500 eV.", "changed_orbitals": "An atom's p, d or f electrons moved to other orbitals or atoms between two SCF runs.", "unstable_start": "The SCF energy dropped by 0.414 eV from the starting state, which is more than expected.", "changed_spin": "The magnetic moment of an atom or the cell changed by 0.3 Bohr magnetons between two SCF runs.", "neb_electronic_states": "The barrier may be based on energies from two different electronic states.", "lost_moment": "An atom or the cell lost its initial magnetic moment.", "barrier_in_doubt": "The barrier may be inaccurate.", "band_order_not_read": "Two electronic states cross at the path's highest point.", "neb_end_point": "The last end point has a residual force of 0.0676 eV/Å, so the barrier from this end point is underestimated."}, "run_times": ["a first look at one charge, with several r²SCAN relaxations side by side, in our DFT code (65 atoms): 3,808 s on 16 vCPUs (AMD EPYC).", "a stretch of the search, which is many r²SCAN relaxations and elastic bands, in our DFT code, 15 runs (65 to 129 atoms): 2,828 to 8,954 s each on 32 vCPUs (AMD EPYC).", "r²SCAN single point, in our DFT code, 7 runs (65 atoms): 57 to 121 s each on 16 vCPUs (AMD EPYC).", "r²SCAN single point, at the higher cutoff and on the finer mesh, in our DFT code, 5 runs (129 atoms): 383 to 927 s each on 16 vCPUs (AMD EPYC).", "relaxations in r²SCAN and then in HSE06, in our DFT code, 2 runs (65 atoms): 947 to 1,427 s each on 16 vCPUs (AMD EPYC).", "elastic bands in r²SCAN and then in HSE06, with their ends' relaxations, in our DFT code, 6 runs (65 atoms): 1,641 to 5,876 s each on 32 vCPUs (AMD EPYC, Intel Xeon).", "HSE06 single point, in our DFT code (65 atoms): 752 s on 16 vCPUs (AMD EPYC)."]}